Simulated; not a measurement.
{"material": "amorphous Al₁O₁.₀₉N₀.₂₇ on GaN", "family": "amorphous insulators on GaN and silicon carbide", "design": {"channel": "GaN", "host": "Al", "guest": null, "share": 0.5, "nitrogen": 0.2}, "what": "one cell of amorphous Al₁O₁.₀₉N₀.₂₇", "formula": "Al55N15O60", "method": "Quenched from the melt with the learned potential PET-MAD, which also gave the vibrations, and relaxed with its cell in r²SCAN (our DFT code). The gap with vibrations is from one snapshot, so its difference from the gap at rest is noisy. A gap is at Γ. It passes over one filled level for every 20 anions, and up to as many empty ones that are spread over fewer than ten atoms. Our DFT code is version 0.2.0, and VASP is version 6.6.1, in our patched build r10. PET-MAD gives forces in two ways, as the gradient of its energy and by a quicker direct prediction, which needn't agree with it. This cell was quenched with the gradient, and the glasses in the method's own check against measurements with the direct forces. The optical permittivity is from r²SCAN in VASP.", "check_against_measurements": {"summary": "Barriers for holes were compared with 18 photoemission values from three groups, mostly of simple oxides on GaN. A change of insulator within one group's values was 0.63 eV off, against 1.03 eV for predicting no change, but among the metal oxides alone it was hardly better than predicting no change. Barriers for electrons failed the same check (1.6 eV off, no better than no change), and oxynitrides, the interface's own dipole and the other properties are unchecked.", "properties": {"barrier for holes": {"bar": "missed, with an error in a change of 0.63 eV, where 0.5 was allowed and predicting no change gives 1.03", "least_change_taken_as_resolved": "0.65 eV"}}, "failed": {"barrier for electrons": "an error in a change of 1.63 eV, against a bar of 0.50 and 1.60 for predicting no change"}}, "known_limit": "Against 12 measured cases on GaN and SiC, ten of this method's conduction edges were within about 0.8 eV, as often high as low. MgO's was about 3 eV too low, and that of an oxide of Al and Ti 1.5 eV too high. So a change in the barrier for electrons between insulators was no better than predicting none.", "caveats": ["By our own rule, a cell is partly crystallised if its cations' strongest Bragg peak is over half a perfect crystal's. Glassy ones have 0.15 to 0.4 of it, and some lie between.", "The hybrid's gaps of these glasses can miss those of real films by about 2 eV either way. Silica's is 9.9 eV against a measured 8.9 (Afanas'ev and Stesmans, 2000), and MgO's barriers on GaN are 2.3 eV for holes and 0.1 for electrons, against a measured 1.2 and 2.8 (Supardan and colleagues, 2019)."], "quench_ps": 14.4, "partly_crystallised": false, "density_g_cm3": 3.077, "optical_permittivity_zz": 3.043, "gap_ev": {"r2scan": 3.781, "hse06": 4.661, "dielectric_dependent_pbe0": 6.095, "dielectric_dependent_pbe0_with_vibrations": 5.878}, "cations": {"Al": {"anions_around": 4.473, "median_bond_angstrom": 1.837}}, "largest_force_left_ev_angstrom": 0.038, "structure_from_learned_potential": {"lattice_angstrom": [[11.279, 0.0, 0.0], [0.0, 11.279, 0.0], [0.0, 0.0, 11.279]], "sites_fractional": [["Al", 0.6387, 0.5109, 0.2753], ["O", 0.5165, 0.3577, 0.9351], ["O", 0.3488, 0.6836, 0.3378], ["Al", 0.893, 0.0922, 0.328], ["Al", 0.418, 0.5853, 0.4317], ["Al", 0.2017, 0.4558, 0.4615], ["O", 0.5573, 0.6118, 0.3713], ["O", 0.9956, 0.3755, 0.2765], ["Al", 0.2845, 0.6867, 0.9191], ["O", 0.7186, 0.9172, 0.5906], ["O", 0.3888, 0.8978, 0.347], ["Al", 0.0076, 0.4645, 0.6653], ["N", 0.9379, 0.3451, 0.5736], ["N", 0.8537, 0.638, 0.9207], ["Al", 0.471, 0.15, 0.9215], ["O", 0.747, 0.2789, 0.5034], ["O", 0.0466, 0.9848, 0.6371], ["N", 0.825, 0.8177, 0.0928], ["Al", 0.4319, 0.3124, 0.3851], ["O", 0.8537, 0.1079, 0.6872], ["N", 0.6855, 0.0086, 0.1216], ["N", 0.2054, 0.7801, 0.5259], ["Al", 0.5227, 0.6419, 0.0566], ["N", 0.1798, 0.4859, 0.6227], ["Al", 0.6692, 0.6068, 0.8327], ["Al", 0.8448, 0.9842, 0.101], ["O", 0.9157, 0.8221, 0.5797], ["Al", 0.261, 0.3669, 0.7145], ["O", 0.7756, 0.1995, 0.2927], ["O", 0.6922, 0.3, 0.1214], ["Al", 0.4309, 0.9997, 0.6869], ["O", 0.3116, 0.8292, 0.9711], ["Al", 0.8353, 0.6334, 0.0892], ["Al", 0.6686, 0.0202, 0.9542], ["Al", 0.4858, 0.7683, 0.3028], ["Al", 0.0064, 0.3076, 0.4298], ["N", 0.6251, 0.8624, 0.3431], ["Al", 0.6416, 0.1523, 0.1838], ["Al", 0.0682, 0.2978, 0.1314], ["O", 0.6456, 0.4757, 0.5637], ["Al", 0.8308, 0.352, 0.1977], ["Al", 0.6805, 0.3078, 0.8673], ["Al", 0.0045, 0.6664, 0.8522], ["O", 0.3091, 0.6871, 0.7603], ["Al", 0.5268, 0.9827, 0.3928], ["O", 0.4901, 0.2081, 0.1233], ["O", 0.7107, 0.4633, 0.8613], ["O", 0.3428, 0.2121, 0.3104], ["Al", 0.6462, 0.2401, 0.3991], ["O", 0.1741, 0.1992, 0.1866], ["O", 0.4977, 0.8562, 0.7252], ["N", 0.69, 0.6954, 0.6928], ["O", 0.3931, 0.5899, 0.9769], ["Al", 0.4279, 0.8999, 0.0594], ["N", 0.8793, 0.0498, 0.9595], ["Al", 0.8127, 0.2436, 0.6413], ["Al", 0.2054, 0.6511, 0.6473], ["Al", 0.299, 0.9321, 0.5014], ["Al", 0.2056, 0.9409, 0.0117], ["Al", 0.1842, 0.1769, 0.3483], ["Al", 0.0011, 0.9544, 0.9205], ["Al", 0.9822, 0.8278, 0.2044], ["O", 0.5667, 0.3606, 0.3137], ["O", 0.0768, 0.2639, 0.9663], ["Al", 0.8314, 0.6962, 0.6097], ["Al", 0.8611, 0.4653, 0.9145], ["O", 0.9611, 0.6424, 0.197], ["O", 0.9221, 0.2423, 0.1204], ["O", 0.8443, 0.0048, 0.444], ["N", 0.1464, 0.0278, 0.8807], ["O", 0.2638, 0.4251, 0.8645], ["Al", 0.8074, 0.7945, 0.9286], ["O", 0.7513, 0.6918, 0.4695], ["O", 0.9412, 0.9907, 0.2213], ["O", 0.2771, 0.9816, 0.6528], ["Al", 0.8005, 0.4359, 0.5047], ["Al", 0.1933, 0.7095, 0.3738], ["Al", 0.7679, 0.8615, 0.4315], ["Al", 0.6228, 0.6281, 0.5419], ["O", 0.852, 0.4698, 0.0805], ["O", 0.6722, 0.2874, 0.7123], ["O", 0.4436, 0.1216, 0.7719], ["O", 0.4195, 0.3844, 0.707], ["Al", 0.5504, 0.3545, 0.091], ["O", 0.5155, 0.5774, 0.789], ["O", 0.3593, 0.4446, 0.4345], ["Al", 0.3325, 0.1641, 0.147], ["O", 0.8839, 0.793, 0.3348], ["Al", 0.9218, 0.2026, 0.9686], ["O", 0.1418, 0.8204, 0.2721], ["O", 0.0737, 0.707, 0.7096], ["Al", 0.8748, 0.9865, 0.5999], ["O", 0.4539, 0.9892, 0.5306], ["O", 0.3246, 0.1911, 0.9825], ["O", 0.4636, 0.6556, 0.5649], ["Al", 0.4251, 0.4658, 0.8606], ["O", 0.2165, 0.026, 0.3965], ["Al", 0.0569, 0.5193, 0.2312], ["O", 0.6334, 0.6897, 0.9596], ["N", 0.7907, 0.4765, 0.3413], ["Al", 0.2511, 0.9357, 0.27], ["O", 0.1967, 0.2188, 0.7413], ["N", 0.1339, 0.5623, 0.3646], ["Al", 0.6569, 0.8545, 0.7161], ["O", 0.504, 0.9962, 0.9663], ["O", 0.0197, 0.1634, 0.3765], ["N", 0.3072, 0.9956, 0.1322], ["O", 0.9478, 0.8272, 0.8499], ["O", 0.6327, 0.167, 0.9182], ["N", 0.5101, 0.7835, 0.1415], ["O", 0.574, 0.1163, 0.3311], ["O", 0.8408, 0.3018, 0.8865], ["O", 0.1401, 0.6373, 0.9402], ["Al", 0.1592, 0.0583, 0.7174], ["Al", 0.5569, 0.3514, 0.6277], ["O", 0.7088, 0.8997, 0.8566], ["Al", 0.1934, 0.1863, 0.9008], ["Al", 0.8319, 0.6426, 0.3247], ["O", 0.5486, 0.5056, 0.1383], ["Al", 0.6714, 0.8423, 0.1768], ["O", 0.1156, 0.449, 0.0974], ["O", 0.0661, 0.8846, 0.0556], ["O", 0.8933, 0.5573, 0.5977], ["Al", 0.1284, 0.4727, 0.9378], ["O", 0.5145, 0.2618, 0.5068], ["O", 0.1653, 0.3069, 0.4423], ["Al", 0.4582, 0.7018, 0.7152], ["N", 0.0058, 0.4848, 0.8282], ["Al", 0.0679, 0.8314, 0.6096], ["O", 0.7198, 0.6479, 0.2066]]}, "structure_after_r2scan": {"lattice_angstrom": [[11.276, -0.076, 0.124], [-0.076, 11.218, 0.104], [0.124, 0.104, 11.325]], "sites_fractional": [["Al", 0.6383, 0.5109, 0.2756], ["O", 0.516, 0.3581, 0.9352], ["O", 0.348, 0.6819, 0.3434], ["Al", 0.8934, 0.0941, 0.3232], ["Al", 0.4182, 0.584, 0.4367], ["Al", 0.2, 0.455, 0.4616], ["O", 0.5571, 0.6105, 0.3724], ["O", 0.9952, 0.3733, 0.2765], ["Al", 0.2832, 0.6858, 0.9207], ["O", 0.7174, 0.9147, 0.5866], ["O", 0.3893, 0.8983, 0.3468], ["Al", 0.0053, 0.4651, 0.6655], ["N", 0.9367, 0.3446, 0.5744], ["N", 0.853, 0.639, 0.9222], ["Al", 0.4718, 0.147, 0.9159], ["O", 0.7467, 0.2768, 0.5022], ["O", 0.0479, 0.9885, 0.6373], ["N", 0.8231, 0.8188, 0.0905], ["Al", 0.4323, 0.3111, 0.3877], ["O", 0.8474, 0.1036, 0.6832], ["N", 0.684, 0.0092, 0.12], ["N", 0.205, 0.7811, 0.5261], ["Al", 0.5195, 0.641, 0.0566], ["N", 0.1793, 0.4881, 0.6221], ["Al", 0.666, 0.607, 0.8331], ["Al", 0.8436, 0.9852, 0.0995], ["O", 0.9176, 0.8233, 0.5794], ["Al", 0.2613, 0.3704, 0.7134], ["O", 0.7773, 0.2023, 0.2919], ["O", 0.6922, 0.3007, 0.1206], ["Al", 0.4316, 0.9984, 0.6848], ["O", 0.3112, 0.828, 0.9742], ["Al", 0.838, 0.6348, 0.0894], ["Al", 0.6693, 0.0204, 0.953], ["Al", 0.4847, 0.7671, 0.3039], ["Al", 0.0044, 0.3057, 0.4304], ["N", 0.6248, 0.8606, 0.341], ["Al", 0.6399, 0.1527, 0.1824], ["Al", 0.0697, 0.2981, 0.1332], ["O", 0.6452, 0.4739, 0.5644], ["Al", 0.8311, 0.35, 0.1984], ["Al", 0.6825, 0.3087, 0.866], ["Al", 0.0045, 0.667, 0.853], ["O", 0.3077, 0.6873, 0.7615], ["Al", 0.5276, 0.9802, 0.3918], ["O", 0.4901, 0.2084, 0.126], ["O", 0.7112, 0.4647, 0.8624], ["O", 0.3424, 0.2148, 0.3108], ["Al", 0.6466, 0.2401, 0.3991], ["O", 0.176, 0.2005, 0.187], ["O", 0.4981, 0.8556, 0.7263], ["N", 0.6898, 0.6951, 0.6928], ["O", 0.3901, 0.5882, 0.9791], ["Al", 0.4277, 0.898, 0.0605], ["N", 0.8821, 0.0516, 0.958], ["Al", 0.8112, 0.2414, 0.6388], ["Al", 0.2049, 0.6531, 0.6487], ["Al", 0.2992, 0.9317, 0.5021], ["Al", 0.2069, 0.941, 0.0134], ["Al", 0.1846, 0.1777, 0.3493], ["Al", 0.0038, 0.9552, 0.9223], ["Al", 0.985, 0.8297, 0.2038], ["O", 0.5689, 0.361, 0.317], ["O", 0.081, 0.2676, 0.9658], ["Al", 0.8313, 0.6959, 0.6075], ["Al", 0.8598, 0.4671, 0.9172], ["O", 0.963, 0.6451, 0.1952], ["O", 0.9238, 0.2422, 0.1201], ["O", 0.845, 0.0038, 0.4398], ["N", 0.15, 0.0288, 0.8819], ["O", 0.2621, 0.4252, 0.8635], ["Al", 0.8075, 0.7958, 0.9278], ["O", 0.7513, 0.6921, 0.4696], ["O", 0.9397, 0.9926, 0.2174], ["O", 0.2775, 0.9811, 0.6535], ["Al", 0.8001, 0.4358, 0.5043], ["Al", 0.1916, 0.709, 0.3758], ["Al", 0.7659, 0.8613, 0.4281], ["Al", 0.6226, 0.6269, 0.5433], ["O", 0.8539, 0.4707, 0.0827], ["O", 0.6732, 0.2883, 0.7126], ["O", 0.4472, 0.1207, 0.7676], ["O", 0.4199, 0.3842, 0.7077], ["Al", 0.5513, 0.3547, 0.0888], ["O", 0.5136, 0.5769, 0.7903], ["O", 0.3587, 0.4423, 0.4374], ["Al", 0.3337, 0.165, 0.1465], ["O", 0.8839, 0.7937, 0.3324], ["Al", 0.9247, 0.205, 0.9692], ["O", 0.1421, 0.8211, 0.274], ["O", 0.073, 0.7083, 0.7102], ["Al", 0.8737, 0.9853, 0.5951], ["O", 0.4545, 0.9857, 0.5297], ["O", 0.3278, 0.1909, 0.9803], ["O", 0.4647, 0.6557, 0.5671], ["Al", 0.4232, 0.4638, 0.8623], ["O", 0.2171, 0.0262, 0.3979], ["Al", 0.0562, 0.52, 0.2311], ["O", 0.63, 0.6907, 0.9572], ["N", 0.7907, 0.477, 0.3415], ["Al", 0.2525, 0.9367, 0.2724], ["O", 0.1982, 0.2205, 0.7401], ["N", 0.1307, 0.5608, 0.3647], ["Al", 0.6576, 0.8548, 0.7165], ["O", 0.5047, 0.9944, 0.9643], ["O", 0.0194, 0.1622, 0.3758], ["N", 0.308, 0.9956, 0.1321], ["O", 0.9517, 0.8293, 0.8524], ["O", 0.6324, 0.1674, 0.9169], ["N", 0.5088, 0.7814, 0.1425], ["O", 0.5751, 0.1165, 0.3314], ["O", 0.8408, 0.3033, 0.8903], ["O", 0.1378, 0.6365, 0.94], ["Al", 0.1607, 0.0596, 0.718], ["Al", 0.5561, 0.3473, 0.6287], ["O", 0.7105, 0.901, 0.8544], ["Al", 0.1972, 0.1883, 0.9], ["Al", 0.8312, 0.643, 0.3235], ["O", 0.5484, 0.5045, 0.1391], ["Al", 0.6711, 0.8396, 0.1751], ["O", 0.1159, 0.4503, 0.0975], ["O", 0.0664, 0.8841, 0.0581], ["O", 0.8929, 0.5575, 0.596], ["Al", 0.1249, 0.4702, 0.9368], ["O", 0.5131, 0.2589, 0.509], ["O", 0.1629, 0.3056, 0.4437], ["Al", 0.4576, 0.7013, 0.7162], ["N", 0.0046, 0.4861, 0.8278], ["Al", 0.0686, 0.8346, 0.611], ["O", 0.7205, 0.6479, 0.2066]]}, "run_times": ["r²SCAN and HSE06 on the channel's crystal in our DFT code (4 atoms): 11 s on 16 vCPUs (Intel Xeon).", "melt and quench of the insulator on the channel with PET-MAD, 10 runs (311 atoms): 803 to 2,347 s each on 16 vCPUs (AMD EPYC, Intel Xeon).", "r²SCAN relaxation of the stack in our DFT code, 10 runs (401 atoms): 290 to 857 s each on 16 vCPUs (AMD EPYC, Intel Xeon).", "melt, quench and vibrations of the glass with PET-MAD, on its energy's gradient, 6 runs (130 atoms): 3,386 to 4,934 s each on 4 vCPUs (Intel Xeon).", "r²SCAN relaxation of the glass in our DFT code, 6 runs (130 atoms): 61 to 313 s each on 16 vCPUs (AMD EPYC, Intel Xeon).", "levels of the glass in our DFT code, once with HSE06 and twice with dielectric-dependent PBE0, 6 runs (130 atoms): 132 to 241 s each on 16 vCPUs (AMD EPYC)."]}